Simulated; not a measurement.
{"step": "CH3CH(CH3)NC(CH3)NC(CH3)2O* → CH3CH(CH3)NC(CH3)NC(CH3)CH3* + O*", "face": "Cu(111)", "about": "Part of a network of reactions for the thermal atomic layer deposition of Cu on itself. The slab was cut from the crystal at rev-vdW-DF2's lattice (a = 3.608 Å), and is 6.2 Å thick, with its lowest 50% of atoms held. In rev-vdW-DF2's tests of this slab with Cl, CO and an adatom, a finer k-mesh than the energies' moved an energy of adsorption by up to 0.02 eV (1.4%), a wider cell (where the site was the same) by 0.03 eV (2.2%), and more held layers by 0.04 eV (3.0%), where the percentages are of those energies' mean size.", "method": "Plane-wave PAW DFT in our DFT code. rev-vdW-DF2 made the structures and vibrations, from starts that learned potentials proposed, and r²SCAN+rVV10, optB88-vdW and RPBE are single points on those structures. optB88-vdW is close kin to rev-vdW-DF2, so their agreement shows little, and RPBE has no dispersion, so it binds large fragments too weakly. A star marks what is adsorbed. Each fragment is alone in its cell on a clean face, where a film that grows is crowded and rough. Energies are electronic, with no zero-point energy unless they say so. The slab is Cu100, with its lowest 50 atoms held, in a cell of 1.41 nm² by 25 Å, with a dipole correction. Its k-mesh is 2×2 shifted for structures and 3×3 shifted for energies, which are extrapolated from a Gaussian smearing of 0.2 eV. Each energy had a search for lower electronic states. rev-vdW-DF2's also tested for a magnet, and the other methods have spin only where it found one. Wavenumbers are with the slab held still, so by the reduced mass the stretch of a bond to one of its atoms is too low, by up to about half where that atom is much the lighter. Reactants and products are each at their lowest found, and apart, from runs that aren't among those timed here. Atoms count as bonded within 1.22 times the sum of their covalent radii plus 0.1 Å, and hollows of different stacking aren't told apart.", "search": "The learned potential PET-MAD began 18 scans and 40 guesses with the bonds half made, and refined the lowest, which it also tried at 24 other places. Another learned potential climbed from 32 copies of the lowest tops. DFT tried 3 of the lowest paths, and a lower one may exist. Moves between sites and conformers are taken to be faster than the step. One calculator jumped between all these structures, which is the likely cause of any warning on its trajectory's energy.", "known_errors": ["Against 15 barriers of small molecules on Ru, Rh, Ir and NiAl, derived from measurements (three are those of functionals that match molecular beams, one of them RPBE), the mean absolute error was 0.41 eV (46% of the mean size) in rev-vdW-DF2, 0.50 (55%) in r²SCAN+rVV10, 0.35 (39%) in optB88-vdW and 0.16 (18%) in RPBE. On average rev-vdW-DF2 put the 7 from the gas 0.56 eV (77%) too low, the 5 splittings on the surface 0.29 eV (31%) too low and the 3 recombinations 0.28 eV (22%) too high. In rev-vdW-DF2, 29 differences between them of over 0.2 eV (0.87 on average) were 58% off, and 86% had the right sign. So rev-vdW-DF2 missed our pass mark (0.2 eV and 25%, with differences under 50% off and 85% right in sign). RPBE met it. Trends between faces are barely tested. No measured case had a halogen, a precursor or a large ligand, or was on Mo or a silicide.", "A random 162 steps were searched again on PET-MAD alone, about three times as hard and from another seed. In rev-vdW-DF2 its top was over 0.1 eV lower (about 14% of a typical barrier) in 24, and that much higher in 11. Only 10 of the lower ones were converged saddles that lead to the products, and those were at most 0.5 eV lower.", "As a test of the program alone, VASP made r²SCAN+rVV10 single points on the same structures for 1099 steps of smaller fragments without spin. Its barriers differed from our DFT code's by a mean 0.004 eV (0.6% of their mean size), and by at most 0.03."], "outcome": "The top is a saddle that was converged on DFT's forces, with a negative curvature along its mode. DFT relaxations from its two sides gave the structures before and after it. Those could stop at 0.05 eV/Å, so either may be a shelf and no true minimum.", "top_above_the_reactants_eV": {"rev-vdW-DF2": 0.88, "r²SCAN+rVV10": 1.0, "optB88-vdW": 0.83, "RPBE": 0.76, "range": "0.24 eV, 28% of their mean size (0.17 eV without RPBE)"}, "reaction_energy_eV": {"rev-vdW-DF2": 0.92, "r²SCAN+rVV10": 0.89, "optB88-vdW": 0.93, "RPBE": 0.94, "range": "0.05 eV, 5% of their mean size (0.04 eV without RPBE)", "signs": "agree"}, "rates": {"about": "By transition-state theory, at kT/h over the highest in free energy of the top and the two sides, with no tunnelling, diffusion or count of equivalent paths. Where two fragments meet, a constant is per site, and is to be multiplied by both coverages. The adsorbate's atoms vibrate harmonically on a rigid slab, with imaginary modes and those under 50 cm⁻¹ raised to that, which understates the entropy of what is loosely bound.", "°C": [200, 300, 400], "forward": {"rev-vdW-DF2_zero_point_change_to_the_top_eV": -0.05, "rev-vdW-DF2_prefactor_over_the_top_at_300_°C_per_s": "8.3e+12", "log10_rate_constant_per_s": {"rev-vdW-DF2": [3.9, 5.6, 6.7], "r²SCAN+rVV10": [2.7, 4.5, 5.8], "optB88-vdW": [4.0, 5.7, 7.0], "RPBE": [4.0, 5.7, 6.9], "range": [1.3, 1.2, 1.2], "range_without_RPBE": [1.3, 1.2, 1.2]}}, "backward": {"rev-vdW-DF2_zero_point_change_to_the_top_eV": 0.02, "rev-vdW-DF2_prefactor_over_the_top_at_300_°C_per_s": "4.6e+12", "log10_rate_constant_per_s": {"rev-vdW-DF2": [12.8, 12.8, 12.8], "r²SCAN+rVV10": [11.2, 11.4, 11.6], "optB88-vdW": [13.0, 13.1, 13.1], "RPBE": [13.0, 13.1, 13.1], "range": [1.8, 1.7, 1.5], "range_without_RPBE": [1.8, 1.7, 1.5]}}}, "in_rev-vdW-DF2": {"apart": {"CH3CH(CH3)NC(CH3)NC(CH3)2O*": "N to 2 Cu; N to 1 Cu; O to 2 Cu", "CH3CH(CH3)NC(CH3)NC(CH3)CH3*": "C to 1 Cu; N to 2 Cu; N to 1 Cu", "O*": "O to 3 Cu"}, "along_the_path": {"before": {"eV_against_the_top_on_the_structures_mesh": -0.88, "parting_C18–O27_Å": 1.43, "bonded": "N to 1 Cu (×2); O to 2 Cu"}, "top": {"eV_against_the_top_on_the_structures_mesh": 0.0, "parting_C18–O27_Å": 2.08, "bonded": "N to 1 Cu (×2); O to 3 Cu"}, "after": {"eV_against_the_top_on_the_structures_mesh": -0.12, "parting_C18–O27_Å": 2.91, "bonded": "N to 1 Cu (×2); O to 3 Cu"}}, "at_the_top": {"bonds_to_the_slab_Å": {"N6–Cu(s)": [2.03], "N17–Cu(s)": [2.12], "O27–Cu(s)": [1.93, 1.93, 1.96]}, "own_bonds_Å": {"C1–C5": 1.51, "C5–N6": 1.3, "N6–C7": 1.49, "C7–C9": 1.53, "C7–C13": 1.53, "C5–N17": 1.38, "N17–C18": 1.34, "C18–C19": 1.5, "C18–C23": 1.51}, "bader_charge_e": -1.0, "bader_charges_e": {"C1": 0.02, "C5": 1.01, "N6": -1.12, "C7": 0.31, "C9": 0.02, "C13": 0.02, "N17": -1.14, "C18": 0.62, "C19": 0.02, "C23": 0.03, "O27": -0.96}, "work_function_eV": {"clean": 5.04, "with_it": 3.83}, "d_band_centre_of_the_bonded_atoms_when_clean_eV": -2.45, "largest_move_of_a_slab_atom_Å": 0.25, "wavenumbers_cm-1": "154i 32 61 73 94 96 131 169 172 189 196 206 214 234 242 244 275 295 336 366 371 390 411 448 454 499 554 577 683 773 782 862 892 900 933 938 957 998 1005 1038 1051 1105 1120 1154 1226 1256 1289 1326 1342 1344 1349 1356 1364 1367 1396 1407 1421 1426 1428 1430 1437 1447 1450 1459 1546 2729 2894 2934 2936 2936 2949 2967 2996 2999 3004 3008 3026 3027 3038 3041 3075", "structure_Å": "C1 0.00 0.00 4.33; H2 -0.90 -0.15 4.94; H3 0.26 1.07 4.36; H4 0.84 -0.54 4.77; C5 -0.19 -0.40 2.88; N6 -1.23 -0.07 2.16; C7 -2.41 0.62 2.76; H8 -3.01 0.89 1.86; C9 -2.15 1.95 3.47; H10 -3.07 2.54 3.43; H11 -1.87 1.83 4.53; H12 -1.37 2.53 2.95; C13 -3.29 -0.35 3.54; H14 -4.24 0.14 3.80; H15 -2.82 -0.70 4.47; H16 -3.53 -1.24 2.92; N17 0.92 -0.97 2.29; C18 1.44 -2.10 2.80; C19 2.92 -2.22 2.94; H20 3.26 -3.27 2.90; H21 3.46 -1.62 2.19; H22 3.19 -1.81 3.94; C23 0.62 -2.97 3.72; H24 0.74 -2.67 4.77; H25 0.97 -4.01 3.64; H26 -0.44 -2.94 3.46; O27 1.25 -3.37 1.17; Cu(s) -1.36 -0.51 0.18; Cu(s) 1.26 -0.51 0.24; Cu(s) 2.58 -2.73 -0.07; Cu(s) 1.21 -5.02 0.12; Cu(s) -0.16 -2.76 0.02"}}, "notes": ["Whatever has over nine atoms other than H is in a wider cell than the rest. Each energy is taken against its own cell's clean slab.", "In rev-vdW-DF2, optB88-vdW, RPBE the top lies below the reactants or the products, so the barrier is only the rise to the higher of those."], "run_times": ["a search for a fragment's poses with the learned potential PET-MAD (127 atoms): 1,584 s on 16 vCPUs (AMD EPYC).", "a search for a step's saddles with the learned potential PET-MAD (127 atoms): 2,714 s on 16 vCPUs (Intel Xeon).", "rev-vdW-DF2 search for a saddle and its ends in our DFT code, with the learned potential PET-MAD choosing the steps (127 atoms): 1,956 s on 16 vCPUs (AMD EPYC).", "rev-vdW-DF2 relaxation of a slab in our DFT code (100 atoms): 52 s on 16 vCPUs (AMD EPYC).", "rev-vdW-DF2 single point on a slab in our DFT code, with a search for lower electronic states, 3 runs (100 to 127 atoms): 39 to 812 s each on 16 vCPUs (AMD EPYC, Intel Xeon).", "r²SCAN+rVV10 single point on a slab in our DFT code, with a search for lower electronic states, 2 runs (100 to 127 atoms): 264 to 413 s each on 16 vCPUs (AMD EPYC).", "optB88-vdW single point on a slab in our DFT code, with a search for lower electronic states, 2 runs (100 to 127 atoms): 194 to 635 s each on 16 vCPUs (Intel Xeon).", "RPBE single point on a slab in our DFT code, with a search for lower electronic states, 2 runs (100 to 127 atoms): 118 to 147 s each on 16 vCPUs (AMD EPYC, Intel Xeon).", "searches for saddles and their ends with a learned potential, and not DFT (127 atoms): 18 s on one shared H100.", "rev-vdW-DF2 force constants of an adsorbate by finite differences in our DFT code, 5 runs (127 atoms): 2,284 to 3,512 s each on 16 vCPUs (Intel Xeon)."]}